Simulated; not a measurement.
{"formula": "Ta2CSb2", "space_group": "R-3m", "property": "optical response and colour of a metal", "method": {"name": "r²SCAN+rVV10", "program": "dft", "known_error": "In our tests on 21 metals, its reflectance near 633 nm missed the measured one by 4 percentage points in the median, but by 19 to 28 in copper, TiN and AuAl₂, and in an earlier test by 38 in VN."}, "notes": ["The spectrum is that of independent particles, without local fields or spin–orbit coupling. The free electrons' damping isn't calculated, but taken as 0.1 eV. The transitions between bands are smeared by 0.1 eV, and their lifetimes, which would smooth peaks and dips, are left out.", "A reflectance is a flat surface's at normal incidence, and the colour is that of its mirror reflection in daylight. They and ε are means over polarisations. The film is free-standing and has that mean ε, and the sunlight is AM1.5G. The sphere is far smaller than the wavelength, and a value for a range is a mean over photon energy. The dip is the lowest clear local minimum from 390 to 750 nm, and its place is only rough.", "Local fields would change ε most for light polarised perpendicular to its layers.", "The lowest plasmon is taken as the first energy at which ε₁ rises through zero with an ε₂ under 2, or under 5 if that zero is sharp. The strongest peak of energy loss can lie far higher. Over 8 eV ε₁ often grazes zero, so the plasmon can be many eV wide, and another zero could have counted. Its energy hasn't been tested against measurement."], "structure": {"cell": {"a": 3.238, "c": 32.384}, "sites": [["Ta", "6c", 0, 0, 0.3686], ["C", "3a", 0, 0, 0], ["Sb", "6c", 0, 0, 0.2268]], "relaxed_in": "r²SCAN+rVV10", "starting_structure": "a calculated one, made by putting other elements into a structure from the Materials Project or the Crystallography Open Database and relaxing it with the learned potential PET-OMat"}, "values": {"unscreened_plasma_energy_of_free_electrons_eV": 5.26, "least_unscreened_plasma_energy_over_polarisations_eV": 1.11, "polarisation_of_plasmon_and_onset": "across c", "lowest_plasmon_eV": 18.85, "interband_onset_eV": null, "reflectance_percent": {"450 nm": 49, "550 nm": 53, "633 nm": 51, "650 nm": 51}, "permittivity_at_633_nm": {"ε1": 6.6, "ε2": 20}, "dip_in_reflectance": {"wavelength_nm": 430, "reflectance_percent": 48}, "interband_ε2": {"0.5 eV": 27, "0.75 eV": 44, "1 eV": 32, "1.25 eV": 24, "1.5 eV": 15, "2 eV": 20, "3 eV": 18, "5 eV": 8.5}, "colour_CIELAB": {"L*": 77, "a*": -2, "b*": 3, "C*": 4}, "sunlight_absorbed_by_an_opaque_piece_percent": 42, "daylight_through_a_10_nm_film_percent": 22, "width_of_hyperbolic_range_eV": 0.33, "absorption_of_a_small_sphere_in_water_um2_per_um3": {"400 to 700 nm": 13, "700 to 1350 nm": 4.6}, "mean_interband_ε2_from_800_to_2500_nm": 29}, "ground_state": {"method": "r²SCAN+rVV10", "program": "dft", "energy_above_hull_meV_per_atom": 91, "magnetic_order": "none"}, "notes_on_the_results": {"notes": ["The free electrons' plasma energy is 5.26 eV (6.4 across c and 1.1 along c). The plasmon is given for light polarised across c, where the crystal conducts best. That polarisation's ε₁ first rises through zero at 1.91 eV, but with an ε₂ of 17 that is too damped to count as a plasmon. The lowest zero that is sharp, or has little loss, is the plasmon at 18.85 eV.", "Up to 8 eV, the mean ε₂ of the transitions between bands has local peaks of 48 at 0.8 eV, 21 at 2.2 eV and 9.6 at 7.1 eV. For light polarised across c, the ε₂ of the transitions between bands is already over 1 at 0.3 eV, the lowest energy that is looked at, so no onset is given. A clear window, in which it stays under 1 just above the plasmon, is looked for only where the plasmon lies under 5 eV.", "The absorption of a small sphere of it in water has no strong, clear peak between 0.5 and 5 eV, but rises to 52 μm² per μm³ by 5 eV. The sphere's plasmon needs ε₁ near −3.5 and a small ε₂.", "From 0.3 eV, the lowest energy that is looked at, to 0.63 eV the crystal is hyperbolic: ε₁ is negative for one polarisation and positive for another, and in both larger in size than ε₂. The loss matters least at 0.38 eV, where ε is −214 + 107i across c and 26 + 13i along c. Its upper end is set by the negative ε₁, and just beyond it ε is −52 + 55i across c."]}, "run_times": {"this_property": ["r²SCAN+rVV10 single point with independent-particle optics (5 atoms, 675 k-points, 71 bands, k·p interpolation between the k-points): 47 s on 4 vCPUs (AMD EPYC)."]}}